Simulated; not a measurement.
{"formula": "Er2SiO4Se", "space_group": "Pbcm", "property": "band gap", "method": {"name": "HSE06, without phonons or spin–orbit coupling", "program": "our DFT code", "known_error": "In our tests on six semiconductors with 4f electrons in the core, HSE06's gap was narrower than the measured one, mostly an edge of absorption, by 0.35 eV on average and by up to 0.6."}, "notes": ["Real 4f levels can lie within the gap, and absorb light below it.", "The remaining notes are on the crystal's structure and ground state.", "Er is calculated as trivalent, with its 4f electrons held in the core, so their moment and levels are left out. Its PAW file is pslibrary's, regenerated with an added f projector that was set by agreement with VASP."], "values": {"band_gap_eV": 3.72, "gap_type": "direct", "valence_top_at": "Γ", "conduction_bottom_at": "Γ", "least_direct_gap_eV": 3.72}, "structure": {"cell": {"a": 5.948, "b": 6.859, "c": 10.692}, "sites": [["Er", "4c", 0.1079, 0.25, 0], ["Er", "4d", 0.368, 0.5272, 0.25], ["Si", "4c", 0.6126, 0.25, 0], ["O", "8e", 0.2229, 0.5674, 0.0317], ["O", "8e", 0.4446, 0.2414, 0.6212], ["Se", "4d", 0.0751, 0.871, 0.25]], "relaxed_in": "r²SCAN", "starting_structure": "a calculated one from the Materials Project"}, "ground_state": {"method": "r²SCAN", "program": "our DFT code", "energy_above_hull_meV_per_atom": 2, "band_gap_eV": 3.22, "magnetic_order_without_4f_moments": "none"}, "run_times": {"this_property": ["Our DFT code, HSE06 single point with band energies (32 atoms, 18 k-points, bands at 7 k-points): 7.0 min on 16 vCPUs (AMD EPYC)."]}}